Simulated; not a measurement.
{"material": "amorphous Er₀.₆Sc₀.₄O₁.₅ on InAlAs₂", "family": "amorphous insulators on silicon, germanium and other cubic channels", "design": {"channel": "InAlAs2", "host": "Er", "guest": "Sc", "share": 0.4, "nitrogen": 0}, "what": "one periodic stack of amorphous Er₀.₆Sc₀.₄O₁.₅ and InAlAs₂(001), with two interfaces", "formula": "Al24Er34In24Sc22As40O96", "method": "A stack is periodic, with two abrupt interfaces on InAlAs₂(001), and has no native oxide, interlayer, hydrogen or fixed charge. Both of the channel's faces end in Al and In. The insulator has just enough extra anions to take the electrons of the faces' cut bonds. The channel is an unstrained, ordered cell of eight atoms, and not a random alloy. The insulator was melted and quenched between the faces by the learned potential PET-MAD, with every mass set to 25 u, under restraints that keep the channel whole, its back bonds free of anions, the anions apart and the film unpolarised. Then r²SCAN relaxed it for up to about eight steps at one k-point, with the channel's inner planes held, and lined up the two sides by the potentials at their atoms. The insulator's edges are medians over 6 cells of the glass alone, which PET-MAD quenched and r²SCAN relaxed. They are from PBE0 with 1/ε∞ of exact exchange, in one snapshot of PET-MAD's zero-point and 300 K vibrations. The channel's edges are HSE06's at r²SCAN's lattice, with the valence edge raised as spin–orbit coupling raises r²SCAN's. The code is our DFT code, but for the channel's lattice and spin–orbit shift and the glass's ε∞, which are VASP's.", "check_against_measurements": {"summary": "This method failed its check, against internal photoemission from one group on 12 channels and photoemission from seven groups on silicon. Between channels, a change in the insulator's conduction edge over the channel's valence edge was 0.68 eV off (root mean square), where 0.5 was allowed and predicting no change gives 0.70. A change of insulator was 0.69 eV off for electrons, against 0.64, and 0.87 for holes, against 0.92. Without silica, both were about twice as far off as predicting no change. Against internal photoemission, the conduction edges of insulators other than silica lay 0.5 eV too low on silicon, on average, and 0.5 eV too high on germanium. Barriers for holes were 0.7 eV too high on average, and Al₂O₃'s and HfO₂'s on silicon 0.9 to 2.3 eV too high. Nine of the alloy channels weren't compared, SiGe among them. The channel's gap, which the barrier for electrons subtracts, is unchecked, as are the density, the permittivity and the bonds.", "properties": {}}, "known_limit": "Where our DFT code holds a lanthanide's 4f shell in the core, it uses pslibrary's PAW files with an added f projector. That projector was set by agreement with VASP, so a repeat in VASP isn't wholly independent.", "caveats": ["The potential feels no long-range field, and it sets where the ions near the interface end up, and so the interface's dipole. Melting eight pairs again in r²SCAN moved their mean barriers by up to 0.7 eV, and the standard errors leave that out.", "A stack has a gap if r²SCAN gives it over 0.3 eV at its one k-point. The others are averaged in, and the mean is unsound if they are the majority.", "The learned potential treated Er as Y. DFT has Er with its 4f shell in the core, so the edges leave out any 4f levels.", "By our own rule, a cell is partly crystallised if its cations' strongest Bragg peak is over half a perfect crystal's. Glassy ones have 0.15 to 0.4 of it, and some lie between.", "The hybrid's gaps of these glasses can miss those of real films by about 2 eV either way. Silica's is 9.9 eV against a measured 8.9 (Afanas'ev and Stesmans, 2000)."], "this_stack": {"electron_barrier_ev": 1.51, "hole_barrier_ev": 2.897, "r2scan_gap_at_one_k_point_ev": 1.817}, "mean_of_all_stacks": {"electron_barrier_ev": 1.791, "hole_barrier_ev": 2.616, "percent_with_a_gap": 100.0}, "partly_crystallised": false, "strongest_bragg_peak_of_the_cations": 0.301, "mean_atom_of_the_channel_faces": {"bonds_to_insulator_anions": 2.188, "bonds_to_insulator_cations": 0.25, "bonds_along_the_face": 0.0, "share_with_under_four_bonds": 0.0}, "largest_force_left_ev_angstrom": 0.4, "quench_ps": 13.8, "structure_from_learned_potential": {"lattice_angstrom": [[11.771, 0.0, 0.0], [0.0, 11.771, 0.0], [0.0, 0.0, 31.796]], "sites_fractional": [["Al", 0.0347, 0.0006, 0.4625], ["In", 0.305, 0.3088, 0.4639], ["Al", 0.0302, 0.5411, 0.4671], ["In", 0.2462, 0.7607, 0.4697], ["Al", 0.5333, 0.0344, 0.4648], ["In", 0.7353, 0.2459, 0.4633], ["Al", 0.5259, 0.5096, 0.4737], ["In", 0.7456, 0.7461, 0.461], ["As", 0.1187, 0.3823, 0.4232], ["As", 0.4014, 0.145, 0.4182], ["As", 0.1294, 0.8767, 0.4133], ["As", 0.3975, 0.6412, 0.4206], ["As", 0.6169, 0.3841, 0.4166], ["As", 0.897, 0.1311, 0.4214], ["As", 0.6142, 0.8812, 0.4165], ["As", 0.897, 0.6364, 0.4172], ["Al", 0.0057, 0.2542, 0.3725], ["In", 0.263, 0.0125, 0.3712], ["Al", 0.0069, 0.7578, 0.3687], ["In", 0.2594, 0.5138, 0.374], ["Al", 0.5096, 0.2593, 0.3684], ["In", 0.7583, 0.0073, 0.3725], ["Al", 0.5007, 0.7546, 0.3703], ["In", 0.7565, 0.505, 0.3708], ["As", 0.1142, 0.125, 0.3239], ["As", 0.3858, 0.375, 0.3239], ["As", 0.1142, 0.625, 0.3239], ["As", 0.3858, 0.875, 0.3239], ["As", 0.6142, 0.125, 0.3239], ["As", 0.8858, 0.375, 0.3239], ["As", 0.6142, 0.625, 0.3239], ["As", 0.8858, 0.875, 0.3239], ["Al", 0.0, 0.0, 0.2777], ["In", 0.25, 0.25, 0.2777], ["Al", 0.0, 0.5, 0.2777], ["In", 0.25, 0.75, 0.2777], ["Al", 0.5, 0.0, 0.2777], ["In", 0.75, 0.25, 0.2777], ["Al", 0.5, 0.5, 0.2777], ["In", 0.75, 0.75, 0.2777], ["As", 0.1142, 0.375, 0.2314], ["As", 0.3858, 0.125, 0.2314], ["As", 0.1142, 0.875, 0.2314], ["As", 0.3858, 0.625, 0.2314], ["As", 0.6142, 0.375, 0.2314], ["As", 0.8858, 0.125, 0.2314], ["As", 0.6142, 0.875, 0.2314], ["As", 0.8858, 0.625, 0.2314], ["Al", 0.0, 0.25, 0.1851], ["In", 0.25, 0.0, 0.1851], ["Al", 0.0, 0.75, 0.1851], ["In", 0.25, 0.5, 0.1851], ["Al", 0.5, 0.25, 0.1851], ["In", 0.75, 0.0, 0.1851], ["Al", 0.5, 0.75, 0.1851], ["In", 0.75, 0.5, 0.1851], ["As", 0.1142, 0.125, 0.1388], ["As", 0.3858, 0.375, 0.1388], ["As", 0.1142, 0.625, 0.1388], ["As", 0.3858, 0.875, 0.1388], ["As", 0.6142, 0.125, 0.1388], ["As", 0.8858, 0.375, 0.1388], ["As", 0.6142, 0.625, 0.1388], ["As", 0.8858, 0.875, 0.1388], ["Al", 0.9981, 0.0001, 0.0924], ["In", 0.2567, 0.2406, 0.0901], ["Al", 0.0045, 0.4977, 0.0941], ["In", 0.2493, 0.7513, 0.0929], ["Al", 0.5012, 0.9955, 0.0888], ["In", 0.753, 0.2448, 0.0921], ["Al", 0.5016, 0.4966, 0.0955], ["In", 0.751, 0.7537, 0.0892], ["As", 0.1132, 0.3732, 0.0453], ["As", 0.3962, 0.1249, 0.0399], ["As", 0.1108, 0.8763, 0.0464], ["As", 0.3917, 0.6201, 0.0506], ["As", 0.6129, 0.3766, 0.0493], ["As", 0.8838, 0.1167, 0.0437], ["As", 0.6156, 0.8676, 0.0371], ["As", 0.9076, 0.6307, 0.047], ["Al", 0.9719, 0.2684, 0.0001], ["In", 0.2742, 0.9651, 0.0015], ["Al", 0.0392, 0.7308, 0.9957], ["In", 0.2346, 0.5262, 0.0058], ["Al", 0.543, 0.2614, 0.9883], ["In", 0.7328, 0.0201, 0.9916], ["Al", 0.4813, 0.7357, 0.9947], ["In", 0.7693, 0.4944, 0.012], ["O", 0.703, 0.566, 0.8404], ["O", 0.5625, 0.775, 0.5791], ["O", 0.1681, 0.3026, 0.885], ["O", 0.7001, 0.1082, 0.7608], ["O", 0.9691, 0.725, 0.7715], ["O", 0.5148, 0.2778, 0.842], ["O", 0.579, 0.9031, 0.7254], ["O", 0.602, 0.3663, 0.9499], ["O", 0.9263, 0.6399, 0.85], ["O", 0.7247, 0.8316, 0.5199], ["Er", 0.0808, 0.7293, 0.8263], ["Er", 0.0611, 0.2861, 0.7782], ["O", 0.9346, 0.2459, 0.8286], ["Sc", 0.465, 0.4718, 0.9373], ["Sc", 0.4434, 0.9669, 0.8596], ["Sc", 0.1555, 0.4668, 0.8614], ["O", 0.4447, 0.9651, 0.5007], ["O", 0.1787, 0.1609, 0.6495], ["Er", 0.8603, 0.1026, 0.7011], ["Er", 0.8039, 0.0097, 0.5293], ["Er", 0.8695, 0.4556, 0.8315], ["O", 0.3987, 0.7244, 0.7287], ["O", 0.2826, 0.4215, 0.8273], ["O", 0.8192, 0.2991, 0.519], ["O", 0.8108, 0.8389, 0.7383], ["O", 0.4903, 0.5053, 0.8795], ["O", 0.9307, 0.2621, 0.7278], ["O", 0.7414, 0.4098, 0.6603], ["Er", 0.2764, 0.7639, 0.9265], ["O", 0.3537, 0.7208, 0.6277], ["O", 0.3953, 0.2477, 0.6034], ["Er", 0.5423, 0.0944, 0.7224], ["Er", 0.5614, 0.3278, 0.6552], ["O", 0.1599, 0.4056, 0.6226], ["Sc", 0.9916, 0.7918, 0.6426], ["Er", 0.8521, 0.664, 0.9122], ["O", 0.681, 0.1507, 0.6728], ["O", 0.4212, 0.2669, 0.9537], ["O", 0.1613, 0.6653, 0.976], ["Sc", 0.7079, 0.7753, 0.6937], ["O", 0.4188, 0.8193, 0.8872], ["O", 0.384, 0.4606, 0.4884], ["O", 0.3488, 0.241, 0.5234], ["O", 0.1826, 0.6201, 0.5777], ["O", 0.6579, 0.094, 0.4848], ["O", 0.1968, 0.6456, 0.7717], ["Er", 0.7779, 0.3873, 0.7287], ["Er", 0.5674, 0.4414, 0.8177], ["O", 0.5919, 0.4186, 0.5121], ["O", 0.2879, 0.4552, 0.9473], ["Er", 0.5158, 0.5694, 0.7173], ["O", 0.1904, 0.9218, 0.9439], ["O", 0.0888, 0.7357, 0.695], ["Sc", 0.6377, 0.0304, 0.6295], ["O", 0.8973, 0.9045, 0.5822], ["Sc", 0.0019, 0.2536, 0.8932], ["O", 0.7136, 0.7739, 0.8978], ["O", 0.1465, 0.4001, 0.5361], ["O", 0.9382, 0.5165, 0.5092], ["O", 0.3011, 0.9257, 0.7062], ["Sc", 0.2394, 0.3013, 0.5799], ["Er", 0.5269, 0.6136, 0.6049], ["O", 0.1684, 0.3602, 0.7258], ["O", 0.5889, 0.3886, 0.7228], ["O", 0.1632, 0.1417, 0.801], ["Er", 0.7863, 0.6872, 0.7927], ["O", 0.4213, 0.48, 0.7685], ["O", 0.8175, 0.9806, 0.9354], ["O", 0.8393, 0.7034, 0.6567], ["O", 0.9293, 0.0165, 0.7596], ["O", 0.6461, 0.6741, 0.7466], ["O", 0.9666, 0.4845, 0.6811], ["O", 0.9613, 0.7708, 0.952], ["O", 0.0533, 0.4564, 0.8089], ["Sc", 0.9842, 0.8678, 0.7344], ["O", 0.4839, 0.0167, 0.6549], ["Sc", 0.3274, 0.5836, 0.8068], ["Er", 0.2721, 0.5471, 0.6325], ["Er", 0.0301, 0.2424, 0.5169], ["O", 0.7051, 0.0916, 0.579], ["O", 0.1241, 0.1038, 0.484], ["Er", 0.8036, 0.2478, 0.5929], ["O", 0.1881, 0.8676, 0.5233], ["O", 0.3736, 0.8279, 0.9812], ["O", 0.1384, 0.887, 0.7723], ["Er", 0.2401, 0.2765, 0.9474], ["Sc", 0.8403, 0.5281, 0.6376], ["O", 0.7345, 0.2522, 0.889], ["O", 0.6174, 0.1416, 0.9706], ["Er", 0.7571, 0.772, 0.59], ["O", 0.9679, 0.9441, 0.6739], ["Sc", 0.3426, 0.1138, 0.6383], ["O", 0.954, 0.9207, 0.4978], ["O", 0.0185, 0.0924, 0.8872], ["O", 0.3139, 0.9792, 0.5901], ["O", 0.3821, 0.1826, 0.7678], ["Sc", 0.7515, 0.9542, 0.7786], ["O", 0.8588, 0.5262, 0.7626], ["O", 0.4905, 0.6434, 0.9508], ["O", 0.3842, 0.4825, 0.5773], ["O", 0.3582, 0.7099, 0.5277], ["O", 0.932, 0.1342, 0.5578], ["Sc", 0.7718, 0.3766, 0.9302], ["Er", 0.3567, 0.3379, 0.7288], ["Er", 0.5255, 0.7946, 0.515], ["O", 0.1526, 0.1651, 0.5642], ["O", 0.9302, 0.1854, 0.6435], ["Er", 0.2788, 0.0514, 0.5267], ["Er", 0.3294, 0.2389, 0.8342], ["Er", 0.0113, 0.9474, 0.9269], ["O", 0.056, 0.2309, 0.9574], ["O", 0.6624, 0.8367, 0.8127], ["Er", 0.7605, 0.4756, 0.535], ["O", 0.8219, 0.0076, 0.8345], ["O", 0.9233, 0.413, 0.8964], ["Er", 0.5522, 0.1954, 0.9033], ["Er", 0.0451, 0.0599, 0.6113], ["O", 0.6138, 0.632, 0.4881], ["O", 0.6987, 0.8837, 0.6438], ["O", 0.0411, 0.8741, 0.8642], ["O", 0.712, 0.5856, 0.5897], ["O", 0.4318, 0.2148, 0.6861], ["Sc", 0.018, 0.8241, 0.5477], ["Sc", 0.5202, 0.8003, 0.7754], ["O", 0.9012, 0.4294, 0.5889], ["Sc", 0.2668, 0.8115, 0.5806], ["O", 0.7308, 0.3566, 0.7976], ["O", 0.47, 0.6724, 0.8153], ["O", 0.6238, 0.3357, 0.5891], ["Er", 0.0156, 0.027, 0.8244], ["O", 0.3748, 0.1112, 0.8803], ["O", 0.953, 0.6827, 0.58], ["O", 0.5743, 0.6852, 0.665], ["Er", 0.059, 0.3153, 0.6698], ["O", 0.4143, 0.9364, 0.7977], ["Er", 0.7512, 0.1916, 0.8255], ["Er", 0.4474, 0.8393, 0.672], ["Er", 0.0304, 0.5705, 0.7388], ["Sc", 0.7345, 0.9359, 0.883], ["Sc", 0.4824, 0.3414, 0.5526], ["Sc", 0.2305, 0.7768, 0.7308], ["Sc", 0.0341, 0.5253, 0.5641], ["Er", 0.2765, 0.0225, 0.7639], ["O", 0.1088, 0.8607, 0.6028], ["O", 0.4237, 0.4733, 0.6664], ["O", 0.7586, 0.5428, 0.9484], ["O", 0.1447, 0.6169, 0.4887], ["O", 0.5977, 0.0299, 0.8739], ["O", 0.2132, 0.6314, 0.863], ["Er", 0.5566, 0.6834, 0.8779], ["O", 0.8517, 0.3432, 0.9849], ["Sc", 0.279, 0.5527, 0.5285]]}, "structure_after_r2scan": {"lattice_angstrom": [[11.771, 0.0, 0.0], [0.0, 11.771, 0.0], [0.0, 0.0, 31.796]], "sites_fractional": [["Al", 0.024, 0.9936, 0.4615], ["In", 0.2926, 0.3032, 0.4651], ["Al", 0.0202, 0.5374, 0.4708], ["In", 0.2374, 0.7603, 0.4688], ["Al", 0.5266, 0.0286, 0.465], ["In", 0.7285, 0.2416, 0.4646], ["Al", 0.52, 0.5053, 0.4748], ["In", 0.7325, 0.74, 0.4622], ["As", 0.1112, 0.3813, 0.4242], ["As", 0.3961, 0.144, 0.4191], ["As", 0.1228, 0.8736, 0.4123], ["As", 0.391, 0.6372, 0.4215], ["As", 0.6135, 0.3813, 0.4173], ["As", 0.8907, 0.1298, 0.4214], ["As", 0.609, 0.8783, 0.4163], ["As", 0.8907, 0.6349, 0.4195], ["Al", 0.0037, 0.2527, 0.3731], ["In", 0.2604, 0.0102, 0.3717], ["Al", 0.0014, 0.7527, 0.3692], ["In", 0.2544, 0.5097, 0.3746], ["Al", 0.5064, 0.2568, 0.3692], ["In", 0.7542, 0.0036, 0.3727], ["Al", 0.4965, 0.7503, 0.3707], ["In", 0.7545, 0.5028, 0.3717], ["As", 0.1142, 0.125, 0.3239], ["As", 0.3858, 0.375, 0.3239], ["As", 0.1142, 0.625, 0.3239], ["As", 0.3858, 0.875, 0.3239], ["As", 0.6142, 0.125, 0.3239], ["As", 0.8858, 0.375, 0.3239], ["As", 0.6142, 0.625, 0.3239], ["As", 0.8858, 0.875, 0.3239], ["Al", 0.0, 0.0, 0.2777], ["In", 0.25, 0.25, 0.2777], ["Al", 0.0, 0.5, 0.2777], ["In", 0.25, 0.75, 0.2777], ["Al", 0.5, 0.0, 0.2777], ["In", 0.75, 0.25, 0.2777], ["Al", 0.5, 0.5, 0.2777], ["In", 0.75, 0.75, 0.2777], ["As", 0.1142, 0.375, 0.2314], ["As", 0.3858, 0.125, 0.2314], ["As", 0.1142, 0.875, 0.2314], ["As", 0.3858, 0.625, 0.2314], ["As", 0.6142, 0.375, 0.2314], ["As", 0.8858, 0.125, 0.2314], ["As", 0.6142, 0.875, 0.2314], ["As", 0.8858, 0.625, 0.2314], ["Al", 0.0, 0.25, 0.1851], ["In", 0.25, 0.0, 0.1851], ["Al", 0.0, 0.75, 0.1851], ["In", 0.25, 0.5, 0.1851], ["Al", 0.5, 0.25, 0.1851], ["In", 0.75, 0.0, 0.1851], ["Al", 0.5, 0.75, 0.1851], ["In", 0.75, 0.5, 0.1851], ["As", 0.1142, 0.125, 0.1388], ["As", 0.3858, 0.375, 0.1388], ["As", 0.1142, 0.625, 0.1388], ["As", 0.3858, 0.875, 0.1388], ["As", 0.6142, 0.125, 0.1388], ["As", 0.8858, 0.375, 0.1388], ["As", 0.6142, 0.625, 0.1388], ["As", 0.8858, 0.875, 0.1388], ["Al", 0.9992, 0.9978, 0.0912], ["In", 0.2577, 0.2392, 0.0898], ["Al", 0.0031, 0.497, 0.0937], ["In", 0.2518, 0.7471, 0.0925], ["Al", 0.5004, 0.9944, 0.0874], ["In", 0.7581, 0.2401, 0.0912], ["Al", 0.504, 0.4938, 0.0945], ["In", 0.7511, 0.752, 0.089], ["As", 0.1078, 0.3676, 0.0468], ["As", 0.3942, 0.1242, 0.0377], ["As", 0.1065, 0.8659, 0.046], ["As", 0.3866, 0.6098, 0.0493], ["As", 0.6168, 0.3706, 0.0484], ["As", 0.8875, 0.1131, 0.0401], ["As", 0.6153, 0.8647, 0.0361], ["As", 0.9023, 0.6248, 0.0457], ["Al", 0.9822, 0.2643, 0.9965], ["In", 0.2655, 0.962, 0.0018], ["Al", 0.0348, 0.7192, 0.9944], ["In", 0.2306, 0.5084, 0.0038], ["Al", 0.5519, 0.2583, 0.9863], ["In", 0.7338, 0.0149, 0.9879], ["Al", 0.4785, 0.7295, 0.9961], ["In", 0.7721, 0.4828, 0.007], ["O", 0.6863, 0.5592, 0.8373], ["O", 0.5505, 0.7752, 0.5814], ["O", 0.168, 0.2979, 0.8775], ["O", 0.6924, 0.1135, 0.7571], ["O", 0.9379, 0.7285, 0.7692], ["O", 0.4861, 0.2727, 0.842], ["O", 0.5508, 0.9203, 0.7345], ["O", 0.6122, 0.369, 0.9518], ["O", 0.9132, 0.6259, 0.8453], ["O", 0.7124, 0.8269, 0.5218], ["Er", 0.0618, 0.7236, 0.8207], ["Er", 0.0404, 0.2544, 0.7698], ["O", 0.931, 0.2149, 0.8254], ["Sc", 0.4635, 0.4621, 0.9387], ["Sc", 0.4145, 0.9628, 0.8668], ["Sc", 0.1299, 0.446, 0.8448], ["O", 0.436, 0.96, 0.5007], ["O", 0.1638, 0.1738, 0.6389], ["Er", 0.8444, 0.0946, 0.7001], ["Er", 0.7926, 0.9996, 0.5286], ["Er", 0.8504, 0.4513, 0.8265], ["O", 0.3847, 0.7131, 0.7311], ["O", 0.2558, 0.3944, 0.8081], ["O", 0.8115, 0.2952, 0.5205], ["O", 0.7939, 0.8756, 0.7349], ["O", 0.4886, 0.4957, 0.8806], ["O", 0.9032, 0.2623, 0.7232], ["O", 0.6932, 0.4521, 0.669], ["Er", 0.2769, 0.7557, 0.9333], ["O", 0.3336, 0.7237, 0.6312], ["O", 0.3827, 0.253, 0.6035], ["Er", 0.5287, 0.1142, 0.7206], ["Er", 0.5378, 0.3302, 0.6539], ["O", 0.1393, 0.4126, 0.6211], ["Sc", 0.9775, 0.7895, 0.6408], ["Er", 0.8479, 0.6648, 0.908], ["O", 0.6629, 0.1567, 0.6689], ["O", 0.4319, 0.2688, 0.9515], ["O", 0.1586, 0.6533, 0.9758], ["Sc", 0.6985, 0.7803, 0.6935], ["O", 0.4085, 0.8104, 0.8908], ["O", 0.3801, 0.4506, 0.4914], ["O", 0.3307, 0.2363, 0.525], ["O", 0.1744, 0.6098, 0.5758], ["O", 0.6528, 0.087, 0.485], ["O", 0.1686, 0.6284, 0.7645], ["Er", 0.7506, 0.3756, 0.7286], ["Er", 0.5525, 0.4302, 0.8189], ["O", 0.5884, 0.4175, 0.5134], ["O", 0.2889, 0.437, 0.9475], ["Er", 0.5157, 0.5656, 0.7159], ["O", 0.183, 0.908, 0.9424], ["O", 0.0627, 0.7357, 0.6943], ["Sc", 0.6159, 0.0314, 0.6284], ["O", 0.8846, 0.897, 0.5814], ["Sc", 0.0076, 0.2415, 0.8907], ["O", 0.7035, 0.7626, 0.8941], ["O", 0.1147, 0.3763, 0.5383], ["O", 0.9286, 0.5188, 0.5137], ["O", 0.281, 0.9144, 0.7078], ["Sc", 0.2132, 0.2835, 0.582], ["Er", 0.5215, 0.6139, 0.6091], ["O", 0.1567, 0.32, 0.721], ["O", 0.5606, 0.3499, 0.7242], ["O", 0.1548, 0.1251, 0.8021], ["Er", 0.7625, 0.6837, 0.7944], ["O", 0.4246, 0.4791, 0.7673], ["O", 0.8111, 0.9681, 0.9303], ["O", 0.821, 0.7068, 0.6575], ["O", 0.9592, 0.0413, 0.7534], ["O", 0.6305, 0.6854, 0.7466], ["O", 0.9478, 0.4803, 0.6799], ["O", 0.9582, 0.7587, 0.9501], ["O", 0.0197, 0.4329, 0.7952], ["Sc", 0.972, 0.8761, 0.7324], ["O", 0.4658, 0.0171, 0.6586], ["Sc", 0.3081, 0.5753, 0.7988], ["Er", 0.2691, 0.5428, 0.6286], ["Er", 0.0167, 0.2271, 0.5154], ["O", 0.6922, 0.0804, 0.5777], ["O", 0.1168, 0.0956, 0.4815], ["Er", 0.789, 0.2349, 0.5901], ["O", 0.1782, 0.8639, 0.5233], ["O", 0.3706, 0.825, 0.9842], ["O", 0.1259, 0.868, 0.7727], ["Er", 0.2538, 0.2563, 0.9367], ["Sc", 0.8177, 0.5322, 0.6398], ["O", 0.7151, 0.2516, 0.8824], ["O", 0.6212, 0.1381, 0.9664], ["Er", 0.7413, 0.775, 0.5913], ["O", 0.9546, 0.945, 0.6713], ["Sc", 0.33, 0.1185, 0.6381], ["O", 0.9439, 0.9152, 0.4976], ["O", 0.0153, 0.0792, 0.8866], ["O", 0.3067, 0.9809, 0.5888], ["O", 0.3729, 0.1652, 0.7671], ["Sc", 0.6955, 0.9497, 0.7756], ["O", 0.8236, 0.5261, 0.7598], ["O", 0.482, 0.6392, 0.951], ["O", 0.383, 0.4926, 0.5768], ["O", 0.3505, 0.7134, 0.5284], ["O", 0.9157, 0.1241, 0.5571], ["Sc", 0.773, 0.368, 0.9252], ["Er", 0.3427, 0.3269, 0.7356], ["Er", 0.5167, 0.7931, 0.5174], ["O", 0.1342, 0.1463, 0.5603], ["O", 0.9142, 0.18, 0.642], ["Er", 0.2656, 0.0461, 0.5252], ["Er", 0.3085, 0.2243, 0.8318], ["Er", 0.0031, 0.9303, 0.9232], ["O", 0.0721, 0.2311, 0.9543], ["O", 0.6348, 0.8265, 0.8151], ["Er", 0.7539, 0.4693, 0.5392], ["O", 0.7992, 0.9976, 0.828], ["O", 0.9217, 0.3928, 0.8867], ["Er", 0.5435, 0.1915, 0.9003], ["Er", 0.0255, 0.0557, 0.6092], ["O", 0.5976, 0.6336, 0.4888], ["O", 0.6852, 0.891, 0.6454], ["O", 0.0107, 0.8603, 0.861], ["O", 0.7001, 0.5899, 0.5901], ["O", 0.4043, 0.2204, 0.6849], ["Sc", 0.0085, 0.8157, 0.5477], ["Sc", 0.4895, 0.793, 0.7791], ["O", 0.8755, 0.4216, 0.5931], ["Sc", 0.2578, 0.8168, 0.5816], ["O", 0.7149, 0.3486, 0.7966], ["O", 0.4431, 0.6659, 0.8182], ["O", 0.6148, 0.3334, 0.59], ["Er", 0.9962, 0.0213, 0.8231], ["O", 0.3494, 0.1194, 0.8877], ["O", 0.9474, 0.6774, 0.585], ["O", 0.559, 0.6979, 0.6673], ["Er", 0.0396, 0.3146, 0.6673], ["O", 0.3819, 0.9246, 0.8063], ["Er", 0.7522, 0.1835, 0.8215], ["Er", 0.4293, 0.8389, 0.6759], ["Er", 0.9945, 0.5698, 0.737], ["Sc", 0.7165, 0.9262, 0.8789], ["Sc", 0.4677, 0.3452, 0.5519], ["Sc", 0.2087, 0.7649, 0.7275], ["Sc", 0.0256, 0.5085, 0.5701], ["Er", 0.2627, 0.0071, 0.766], ["O", 0.097, 0.8619, 0.6017], ["O", 0.4296, 0.4884, 0.6612], ["O", 0.7725, 0.5347, 0.9428], ["O", 0.142, 0.6109, 0.4875], ["O", 0.5741, 0.0202, 0.8754], ["O", 0.189, 0.6029, 0.8493], ["Er", 0.5418, 0.6754, 0.8775], ["O", 0.8607, 0.3345, 0.9785], ["Sc", 0.277, 0.56, 0.5278]]}, "definitions": "The barrier for holes is the channel's valence edge less the insulator's, and that for electrons is the insulator's conduction edge less the channel's. By our own rule, the glass's valence edge passes over one filled level for every 20 anions, which in oxides usually puts it 0.2 to 0.7 eV under the highest, and with nitrogen can put it further. Its conduction edge passes over up to as many empty levels that are spread over fewer than ten atoms.", "run_times": ["r²SCAN and HSE06 on the channel's crystal in our DFT code (8 atoms): 322 s on 16 vCPUs (Intel Xeon).", "melt, quench and vibrations of the glass with PET-MAD, 6 runs (100 atoms): 1,440 to 1,552 s each on 4 vCPUs (AMD EPYC).", "r²SCAN relaxation of the glass in our DFT code, 6 runs (100 atoms): 125 to 453 s each on 16 vCPUs (AMD EPYC, Intel Xeon).", "levels of the glass in our DFT code, once with HSE06 and twice with dielectric-dependent PBE0, 6 runs (100 atoms): 222 to 669 s each on 16 vCPUs (AMD EPYC, Intel Xeon).", "melt and quench of the insulator on the channel with PET-MAD, 10 runs (240 atoms): 545 to 1,238 s each on 16 vCPUs (AMD EPYC, Intel Xeon).", "r²SCAN relaxation of the stack in our DFT code, 10 runs (240 atoms): 310 to 1,256 s each on 16 vCPUs (Intel Xeon)."]}